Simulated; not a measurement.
{"formula": "Ni3Fe2Sb(PO4)6", "space_group": "R3", "property": "magnetic ground state among collinear orders", "method": {"name": "r²SCAN+U (U = 2.4 eV on Ni and 2.5 eV on Fe)", "program": "dft", "known_error": "On oxides and halides with a U in our tests, it told rightly whether a magnet has a net moment or is an antiferromagnet in 158 of 184, missed measured ordered moments by 0.3 μB on average, and gave an order to 10 of 11 that really have none. Its competing phases and elements may have used any of our builds. Put on one zero, their energies agreed within 0.13 meV per atom in nine of ten, but about one magnetic run in fifty ended in another state."}, "notes": ["The moments are spins alone, and a site's is that within a sphere whose radius is about 0.4 of its atom's shortest bond.", "A label such as Ni1 counts that element's sites, in the structure's order.", "The values with spin–orbit coupling rest on a further run, with no atom moved and the spins started along c. All the others leave it out.", "The polarisation is averaged over about 0.1 eV."], "caution": "Some of these results are doubtful; see the notes after them.", "values": {"magnetic_order": "ferrimagnetic", "kind_of_order_is_decided_in_this_method": false, "net_moment_μB_per_formula_unit": 5.0, "magnetisation_T": 0.14, "site_moments_μB": {"Ni1": 1.62, "Ni2": 1.7, "Ni3": 1.57, "Fe1": 4.1, "Fe2": -4.0, "O1": 0.05, "O2": 0.08, "O5": -0.04, "O6": -0.04, "O8": -0.08}, "spin_polarisation_at_fermi_level_percent": 100, "whole_band_gap_of_the_insulating_spin_eV": 1.85, "with_spin_orbit": {"sizes_of_spin_moments_μB": {"Ni": {"from": 1.57, "to": 1.7}, "Fe": {"from": 4.0, "to": 4.1}}, "net_spin_moment_μB_per_formula_unit": 5.0}, "without_it_on_the_same_k_points": {"sizes_of_spin_moments_μB": {"Ni": {"from": 1.57, "to": 1.7}, "Fe": {"from": 4.0, "to": 4.1}}, "net_spin_moment_μB_per_formula_unit": 5.0}, "list_of_orders": [{"order": "the ground state's order (spins opposed in all of the Fe2–Ni1 pairs at 2.74 Å, none of the Fe1–Ni3 pairs at 2.86 Å, none of the Fe1–Ni2 pairs at 2.88 Å and none of the Ni1–Ni2 pairs at 4.27 Å)", "energy_meV_per_magnetic_atom": -3.5}, {"order": "spins opposed in none of the Fe2–Ni1 pairs at 2.74 Å, none of the Fe1–Ni3 pairs at 2.86 Å, none of the Fe1–Ni2 pairs at 2.88 Å and all of the Ni1–Ni2 pairs at 4.27 Å", "energy_meV_per_magnetic_atom": -2.2}, {"order": "spins opposed in none of the Fe2–Ni1 pairs at 2.74 Å, none of the Fe1–Ni3 pairs at 2.86 Å, all of the Fe1–Ni2 pairs at 2.88 Å and none of the Ni1–Ni2 pairs at 4.27 Å", "energy_meV_per_magnetic_atom": -1.3}, {"order": "parallel spins", "energy_meV_per_magnetic_atom": 0}, {"order": "Fe opposed to Ni (spins opposed in all of the Fe2–Ni1 pairs at 2.74 Å, all of the Fe1–Ni3 pairs at 2.86 Å, all of the Fe1–Ni2 pairs at 2.88 Å and none of the Ni1–Ni2 pairs at 4.27 Å)", "energy_meV_per_magnetic_atom": 0.9}]}, "structure": {"cell": {"a": 8.589, "c": 20.149}, "sites": [["Ni", "3a", 0, 0, 0], ["Ni", "3a", 0, 0, 0.2119], ["Ni", "3a", 0, 0, 0.4966], ["Fe", "3a", 0, 0, 0.3548], ["Fe", "3a", 0, 0, 0.864], ["Sb", "3a", 0, 0, 0.7118], ["P", "9b", 0.0049, 0.7069, 0.1043], ["P", "9b", 0.0385, 0.367, 0.2695], ["O", "9b", -0.0024, 0.8265, 0.4267], ["O", "9b", 0.01, 0.1793, 0.2858], ["O", "9b", 0.0022, 0.7965, 0.1671], ["O", "9b", 0.0126, 0.2042, 0.6676], ["O", "9b", 0.0087, 0.8356, 0.7804], ["O", "9b", 0.1315, 0.6714, 0.7078], ["O", "9b", 0.1488, 0.4583, 0.2102], ["O", "9b", 0.1655, 0.4829, 0.5931]], "relaxed_in": "r²SCAN+U (U = 2.4 eV on Ni and 2.5 eV on Fe)", "starting_structure": "a calculated one from the Alexandria database"}, "ground_state": {"method": "r²SCAN+U", "program": "dft", "energy_above_hull_meV_per_atom": 108}, "notes_on_the_results": {"notes": ["By their coarse meshes of k-points, the list's energies can be several meV off.", "The magnetic order is undecided, since the lowest states are too close to rank with confidence. One of them has opposed spins and no net moment, and the values are for another. Spins are opposed in all of the Fe2–Ni1 pairs at 2.74 Å and in none of the Fe1–Ni3 pairs at 2.86 Å.", "This is the lowest state found from 43 collinear starts. The list's distances and energies, per Ni or Fe atom, are from rougher runs with fewer k-points, on the structure relaxed from parallel spins. With the full k-points, and relaxed only where that promised a gain, this state lies 3.5 meV per Ni or Fe atom below parallel spins. Relaxing this order promised next to no gain, so its structure is the one to which the parallel start relaxed. The list leaves out further states, from −1.2 up.", "The electrons with a U may settle in several states, and this is the lowest that a search found in this cell.", "The ground state's Fermi level lies about 0.1 eV below a gap of about 1.1 eV, with 1 hole between them for every 36 atoms. It is a half-metal, with its gap in the minority spin.", "The crystal comes out as a metal with its U, which suits insulators: a U favours moments, and an order of charges or orbitals that would open a gap can be missed."]}}